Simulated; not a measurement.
{"formula": "SrCaO2", "space_group": "P4/mmm", "property": "elastic stiffness", "method": {"name": "r²SCAN, from the stresses under strains of about 1% with the atoms relaxed, at 0 K", "program": "dft", "known_error": "In our tests of r²SCAN on semiconductors and insulators without moments, the bulk modulus was typically 6% from the measured one (167 crystals), and the shear modulus 4%, mostly too high (57)."}, "notes": ["The constants are the independent ones, in Voigt's notation, with x along a and y in the plane of a and b.", "The first three moduli are a polycrystal's, as Hill's means of Reuss's and Voigt's bounds, and they give the sound speeds and the Debye temperature. The hydrostatic bulk modulus is a single crystal's, in the limit of zero pressure. The minimum conductivity is Cahill's estimate of what vibrations alone would carry in the same solid fully disordered, at high temperature, and isn't the crystal's.", "An elastically stable crystal can still have unstable vibrations.", "The remaining notes are on the crystal's structure and ground state.", "The gap in r²SCAN is typically 20 to 30% too narrow, by our tests."], "caution": "The crystal's structure or ground state is in some doubt; see the notes after the results.", "structure": {"cell": {"a": 3.534, "c": 4.993}, "sites": [["Sr", "1a", 0, 0, 0], ["Ca", "1d", 0.5, 0.5, 0.5], ["O", "1b", 0, 0, 0.5], ["O", "1c", 0.5, 0.5, 0]], "relaxed_in": "r²SCAN", "starting_structure": "a calculated one from the Materials Project"}, "values": {"bulk_modulus_GPa": 103, "shear_modulus_GPa": 68.3, "young_modulus_GPa": 168, "poisson_ratio": 0.23, "elastically_stable": true, "elastic_constants_GPa": {"C11": 192, "C12": 64.2, "C13": 53.4, "C33": 204, "C44": 64.7, "C66": 74.3}, "density_g_per_cm3": 4.25, "hydrostatic_bulk_modulus_GPa": 103, "bulk_modulus_bounds_GPa": [103, 103], "shear_modulus_bounds_GPa": [68.2, 68.5], "universal_anisotropy_index": 0.03, "bulk_over_shear_modulus": 1.51, "young_moduli_along_x_y_z_GPa": [164, 164, 182], "linear_compressibilities_along_x_y_z_per_TPa": [3.24, 3.24, 3.2], "longitudinal_sound_speed_km_per_s": 6.76, "transverse_sound_speed_km_per_s": 4.01, "mean_sound_speed_km_per_s": 4.44, "debye_temperature_K": 529, "minimum_lattice_thermal_conductivity_W_per_m_K": 1.3}, "ground_state": {"method": "r²SCAN", "program": "dft", "energy_above_hull_meV_per_atom": 54, "magnetic_order": "none"}, "notes_on_the_results": {"notes": ["The remaining notes are on the crystal's structure and ground state.", "Another structure of this formula, one from Alexandria in space group R-3m, lies 26 meV per atom below the crystal."]}, "run_times": {"this_property": ["r²SCAN relaxation in a fixed cell for the elastic constants, 4 runs (4 atoms, 256 k-points, 1 step): 6 to 10 s each on 4 vCPUs (AMD EPYC), summing to 31 s."]}}